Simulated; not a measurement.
{"formula": "NaGeTaO5", "space_group": "C2/c", "property": "elastic stiffness", "method": {"name": "r²SCAN, from the stresses under strains of about 1% with the atoms relaxed, at 0 K", "program": "dft", "known_error": "In our tests of r²SCAN on semiconductors and insulators without moments, the bulk modulus was typically 6% from the measured one (167 crystals), and the shear modulus 4%, mostly too high (57)."}, "notes": ["The constants are the independent ones, in Voigt's notation, with x along a and y in the plane of a and b.", "The first three moduli are a polycrystal's, as Hill's means of Reuss's and Voigt's bounds, and they give the sound speeds and the Debye temperature. The hydrostatic bulk modulus is a single crystal's, in the limit of zero pressure. The minimum conductivity is Cahill's estimate of what vibrations alone would carry in the same solid fully disordered, at high temperature, and isn't the crystal's.", "An elastically stable crystal can still have unstable vibrations.", "The values leave out spin–orbit coupling.", "The remaining notes are on the crystal's structure and ground state.", "In a wide-gap oxide of Ti, V, Nb, Ta, Mo or W, the gap in r²SCAN is typically 0 to 15% below the measured edge of absorption, by our tests."], "caution": "Some of these results are doubtful; see the notes after them.", "structure": {"cell": {"a": 6.851, "b": 8.914, "c": 7.412, "beta": 114.89}, "sites": [["Na", "4e", 0, 0.3264, 0.25], ["Ge", "4e", 0, 0.6823, 0.25], ["Ta", "4a", 0, 0, 0], ["O", "4e", 0, 0.0665, 0.25], ["O", "8f", 0.0976, 0.2058, 0.6118], ["O", "8f", 0.1957, 0.4391, 0.911]], "relaxed_in": "r²SCAN", "starting_structure": "a measured one from the Crystallography Open Database"}, "values": {"bulk_modulus_GPa": 90.9, "shear_modulus_GPa": 52.8, "young_modulus_GPa": 133, "poisson_ratio": 0.26, "elastically_stable": true, "elastic_constants_GPa": {"C11": 92.7, "C12": 68.3, "C13": 47.8, "C22": 223, "C23": 69.9, "C33": 226, "C44": 39.5, "C55": 96.5, "C66": 49.2, "C15": 23.8, "C25": 20.2, "C35": -31.2, "C46": 15.2}, "density_g_per_cm3": 5.77, "hydrostatic_bulk_modulus_GPa": 80.2, "bulk_modulus_bounds_GPa": [80.2, 102], "shear_modulus_bounds_GPa": [44.9, 60.8], "universal_anisotropy_index": 2.0, "bulk_over_shear_modulus": 1.72, "young_moduli_along_x_y_z_GPa": [62.6, 166, 173], "linear_compressibilities_along_x_y_z_per_TPa": [9.52, 1.2, 1.76], "longitudinal_sound_speed_km_per_s": 5.29, "transverse_sound_speed_km_per_s": 3.03, "mean_sound_speed_km_per_s": 3.36, "debye_temperature_K": 428, "minimum_lattice_thermal_conductivity_W_per_m_K": 1.2}, "ground_state": {"method": "r²SCAN", "program": "dft", "energy_above_hull_meV_per_atom": 0, "magnetic_order": "none"}, "notes_on_the_results": {"notes": ["The crystal is so anisotropic that its polycrystal's shear modulus, and what follows from that, is only a rough guide."]}, "run_times": {"this_property": ["r²SCAN relaxation in a fixed cell for the elastic constants, 9 runs (16 atoms, 100 k-points): from 9 s (2 steps) to 23 s (6 steps) on 16 vCPUs (AMD EPYC), summing to 2.4 min."]}}